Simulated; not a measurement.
{"formula": "CuCr4VSe8", "space_group": "F-43m", "property": "band gap and magnetic moments under pressure", "method": {"name": "r²SCAN, from cells of slightly less and more volume with the shape and atoms relaxed, at 0 K", "program": "dft", "known_error": "In our tests of r²SCAN on nine mostly stiff crystals without moments, the gap's dE/d ln V was on average 1.0 eV from the measured one and its dE/dP 7 meV per GPa, though a soft crystal's error per GPa can be many times that, and those tests say nothing of a magnet's slopes."}, "notes": ["The remaining notes are on the crystal's structure and ground state.", "r²SCAN can choose the wrong magnetic order, or give one to a crystal that really has none."], "caution": "Some of these results are doubtful; see the notes after them.", "values": {"gap_slope_with_pressure_meV_per_GPa": -4.3, "gap_slope_with_log_volume_eV": 0.34, "least_direct_gap_slope_with_log_volume_eV": 0.24, "log_moment_slope_with_log_volume": 0.45, "hydrostatic_bulk_modulus_GPa": 79.4}, "structure": {"cell": {"a": 10.51}, "sites": [["Cu", "4a", 0, 0, 0], ["Cr", "16e", 0.6281, 0.6281, 0.6281], ["V", "4c", 0.25, 0.25, 0.25], ["Se", "16e", 0.3837, 0.3837, 0.3837], ["Se", "16e", 0.8671, 0.8671, 0.8671]], "relaxed_in": "r²SCAN", "starting_structure": "a calculated one from the Open Quantum Materials Database"}, "ground_state": {"method": "r²SCAN", "program": "dft", "energy_above_hull_meV_per_atom": 19, "band_gap_eV": 0.3, "magnetic_order": "ferromagnetic"}, "notes_on_the_results": {"notes": ["With 1% less and more volume (steps of 0.01 in ln V), and the shape and atoms relaxed, in the same magnetic order, the pressure changes by +0.81 and −0.78 GPa, which is a bulk modulus of 79.4 GPa.", "The r²SCAN gap changes by −4 meV when squeezed and by +3 meV when stretched, so dE/d ln V is 0.34 eV and dE/dP is −4.3 meV per GPa.", "The least direct gap changes by −3 meV when squeezed and by +2 meV when stretched, so its dE/d ln V is 0.24 eV and its dE/dP is −3.0 meV per GPa.", "The integral of the spin density's size, which is 1.23 μB per atom, changes by −0.45% when squeezed and by +0.45% when stretched, so d ln m/d ln V is 0.45. The net moment doesn't change.", "A slope of under 1 eV in the volume is within the method's error, so even its sign is unsure.", "The remaining notes are on the crystal's structure and ground state.", "Without a U, the gap in r²SCAN of a compound with moments on an open d shell can be several times too narrow."]}, "run_times": {"this_property": ["r²SCAN relaxation in a fixed cell, 3 runs (14 atoms, 5×5×5 k-mesh, spin-polarised, 3 steps): 19 to 22 s each on 16 vCPUs (AMD EPYC), summing to 60 s.", "r²SCAN single point with band energies, 3 runs (14 atoms, 5×5×5 k-mesh, bands at 10 k-points, spin-polarised): 25 to 30 s each on 4 vCPUs (AMD EPYC), summing to 82 s.", "Together these used 21 vCPU-minutes."]}}